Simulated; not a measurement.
{"formula": "TlHgIF2", "space_group": "P2_1/m", "property": "band gap", "method": {"name": "HSE06, without phonons or spin–orbit coupling, but for the values that name the coupling", "program": "dft", "known_error": "In our tests on 150 semiconductors to which it gave 1 to 4 eV, HSE06 missed the measured gap by 0.3 eV on average, and was up to about 1 eV too narrow in ionic ones."}, "notes": ["The change that spin–orbit coupling makes to the gap is from HSE06 made self-consistent with it.", "In our tests on five halides of Tl or Pb, HSE06's gap with the coupling was 0.4 to 1.0 eV narrower than the measured one.", "Coordinates of k are in the reciprocal axes of the conventional cell."], "structure": {"cell": {"a": 6.643, "b": 4.302, "c": 8.739, "beta": 101.98}, "sites": [["Tl", "2e", 0.1992, 0.25, 0.4163], ["Hg", "2e", 0.1904, 0.25, 0.9208], ["I", "2e", 0.5341, 0.25, 0.8052], ["F", "2e", 1.0002, 0.25, 0.1011], ["F", "2e", 1.0037, 0.25, 0.6538]], "relaxed_in": "r²SCAN+rVV10", "starting_structure": "a calculated one from the Alexandria database"}, "values": {"band_gap_eV": 2.22, "gap_type": "indirect", "valence_top_at": "zone-boundary point k = (0.5, 0, −0.5)", "conduction_bottom_at": "zone-boundary point k = (0, 0, 0.5)", "least_direct_gap_eV": 2.61, "least_direct_gap_at": "zone-boundary point k = (0, 0, 0.5)", "band_gap_with_spin_orbit_eV": 2.09, "least_direct_gap_with_spin_orbit_eV": 2.38}, "ground_state": {"method": "r²SCAN+rVV10", "program": "dft", "energy_above_hull_meV_per_atom": 38, "band_gap_eV": 1.63, "band_gap_with_spin_orbit_eV": 1.51, "magnetic_order": "none"}, "run_times": {"this_property": ["HSE06 single point with band energies, 2 runs (10 atoms): 14 s (18 k-points, bands at 2 k-points) and 24 s (50 k-points, bands at 7 k-points) on 16 vCPUs (Intel Xeon).", "HSE06+SOC single point with band energies (10 atoms, 18 k-points, bands at 2 k-points): 90 s on 16 vCPUs (Intel Xeon).", "Together these used 34 vCPU-minutes."]}}